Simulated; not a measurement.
{"formula": "Ti3WIr2", "space_group": "P4/mmm", "property": "Mössbauer parameters", "of": {"nucleus": "193Ir"}, "method": {"name": "r²SCAN", "program": "dft", "known_error": "These runs use's own PAW data, which differ from the ground state's."}, "notes": ["Spin–orbit coupling is left out, which can move the gradients at and beside W and Ir. In our tests it moved some heavy elements' by next to nothing, and Bi's in Bi₂Se₃ by over half."], "structure": {"cell": {"a": 3.121, "c": 9.338}, "sites": [["Ti", "1a", 0, 0, 0], ["Ti", "2g", 0, 0, 0.3358], ["W", "1d", 0.5, 0.5, 0.5], ["Ir", "2h", 0.5, 0.5, 0.1608]], "relaxed_in": "r²SCAN", "starting_structure": "a calculated one from the Alexandria database"}, "values": {"sites": {"Ir": {"isomer_shift_mm_per_s": 1.23, "quadrupole_splitting_mm_per_s": -2.97, "Vzz_1e21_V_per_m2": -19.3, "asymmetry": 0, "Vzz_axis": "along c"}}}, "ground_state": {"method": "r²SCAN", "program": "dft", "energy_above_hull_meV_per_atom": 57, "magnetic_order": "none"}, "notes_on_the_results": {"notes": ["The parameters are for atoms at rest. Velocities are for the γ ray of 73 keV. The splitting has the sign of eQVzz, for the ground level's tabulated quadrupole moment Q of +751 mb (Stone, IAEA, INDC(NDS)-0833, 2021).", "By Löwdin's projections in the DFT code, Ir's d orbitals hold 8.01 electrons, and dxy + dx²−y² − (dxz + dyz)/2 − dz² is +0.02, with z along the axis of Vzz. These counts move charge from anions to cations, so they compare only between sites with like neighbours, and to about 0.03 electron. A positive imbalance makes Vzz more positive, but uneven p orbitals, which aren't counted, often outweigh it.", "The isomer shift is against Ir metal, from the density at the nucleus by a straight line that is fitted to the measured shifts of 7 sites. So few sites make the known error itself unsure, and five of them are complex ions, which we calculated in salts of our own choice.", "The remaining notes are on the crystal's structure and ground state.", "The crystal lies 57 meV per atom above another structure of this formula, one built by analogy with a form of Ti₃MoIr₂, in space group Cmmm."]}, "run_times": {"this_property": ["r²SCAN single point with electric field gradients (6 atoms, 4,056 k-points): 54 s on 4 vCPUs (Intel Xeon).", "r²SCAN single point with electric field gradients on a coarser k-mesh as a check (6 atoms, 2,000 k-points): 26 s on 4 vCPUs (Intel Xeon).", "r²SCAN single point (6 atoms, 968 k-points): 17 s on 4 vCPUs (Intel Xeon).", "Together these used 6.5 vCPU-minutes."]}}